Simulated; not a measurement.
{"formula": "K2Li2GeO4", "space_group": "P-1", "property": "relaxed structure and formation energy", "method": {"name": "r²SCAN", "program": "dft", "known_error": "On oxides and halides in our tests, it missed measured formation enthalpies by 0.07 eV per atom and volumes by 1% on average. Its competing phases and elements may have used any of our builds. Put on one zero, their energies agreed within 0.13 meV per atom in nine of ten, but about one magnetic run in fifty ended in another state."}, "notes": ["A learned potential took the relaxation's first steps, and DFT finished it. No distortion of lower symmetry was looked for, except any that an order of spins or orbitals brings, so the crystal may be unstable against one.", "The hull is built from a list of measured and predicted phases of these elements, in the same method. Most of those were relaxed by a learned potential and then loosely by DFT, which in a few left the potential's cell as it was.", "A label such as K1 counts that element's sites, in the structure's order.", "The formation energy is relative to bcc K, bcc Li, diamond Ge and O₂ molecules.", "Our list of phases has no other structure of this formula, so none was compared.", "The gap in r²SCAN is typically 20 to 30% too narrow, by our tests."], "values": {"formation_energy_eV_per_atom": -2.005, "energy_above_hull_meV_per_atom": 2, "cohesive_energy_eV_per_atom": 4.24, "band_gap_eV": 4.32, "gap_is_direct": false, "least_direct_gap_eV": 4.4, "density_g_per_cm3": 3.05, "volume_Å3_per_atom": 13.86, "magnetic_order": "none", "dimensions_of_bonding": 3, "is_polar": false, "nearest_neighbours_Å": {"Ge–O": 1.73, "Li–O": 1.85, "K–O": 2.63}, "neighbours": {"K1": "7 O at 2.67 to 3.18 Å and 2 Li at 3.00 and 3.03 Å [2 more O at 3.46 to 3.54 Å]", "K2": "7 O at 2.63 to 3.25 Å, 1 Li at 3.24 Å, 1 Ge at 3.24 Å and 2 K at 3.26 and 3.28 Å [1 more O at 3.54 Å]", "Li1 and Li2": "4 O at 1.85 to 2.12 Å [LiO₄, with angles of 86 to 124°]", "Ge": "4 O at 1.73 to 1.80 Å [GeO₄ tetrahedron, angles 102 to 116°]", "O1": "1 Ge at 1.78 Å, 3 Li (1 at 1.88, 1 at 1.98 and 1 at 2.12 Å) and 3 K (1 at 2.97, 1 at 3.07 and 1 at 3.20 Å)", "O2": "1 Ge at 1.73 Å and 5 K at 2.67 to 3.25 Å", "O3": "1 Ge at 1.80 Å, 3 Li (1 at 1.91, 1 at 1.97 and 1 at 1.98 Å) and 2 K at 2.76 and 3.10 Å", "O4": "1 Ge at 1.77 Å, 2 Li at 1.85 and 1.98 Å and 4 K at 2.63 to 3.18 Å"}, "shortest_distances_of_other_pairs_Å": {"Li–Li": 2.39, "Li–Ge": 2.53}, "lowest_mixture_of_other_formulas": [{"formula": "K3LiGeO4", "space_group": "P2_1/c", "share_of_atoms": 0.5, "formation_energy_eV_per_atom": -1.92, "structure_is_by_analogy": true}, {"formula": "KLi3GeO4", "space_group": "P-1", "share_of_atoms": 0.5, "formation_energy_eV_per_atom": -2.095, "structure_is_from": "the Materials Project"}], "energy_above_that_mixture_meV_per_atom": 2}, "structure": {"cell": {"a": 5.513, "b": 5.659, "c": 8.49, "alpha": 82.73, "beta": 72.33, "gamma": 83.05}, "sites": [["K", "2i", 0.0284, 0.1524, 0.2689], ["K", "2i", 0.2837, 0.7269, 0.0247], ["Li", "2i", 0.1947, 0.5921, 0.4192], ["Li", "2i", 0.4245, 0.1856, 0.4392], ["Ge", "2i", 0.3523, 0.311, 0.735], ["O", "2i", 0.1269, 0.3598, 0.6197], ["O", "2i", 0.2238, 0.1967, 0.9389], ["O", "2i", 0.3907, 0.8723, 0.3905], ["O", "2i", 0.4973, 0.4286, 0.2687]], "relaxed_in": "r²SCAN", "before_relaxation": {"source": "a guess, made by putting other elements into another crystal's structure, and relaxing or resizing it with learned potentials", "space_group": "P-1", "cell": {"a": 5.506, "b": 5.637, "c": 8.495, "alpha": 82.9, "beta": 73.18, "gamma": 83.8}, "sites": [["K", "2i", 0.0345, 0.1558, 0.268], ["K", "2i", 0.2832, 0.7265, 0.0231], ["Li", "2i", 0.1939, 0.594, 0.4184], ["Li", "2i", 0.4275, 0.1859, 0.4386], ["Ge", "2i", 0.354, 0.3102, 0.7343], ["O", "2i", 0.13, 0.3594, 0.6169], ["O", "2i", 0.224, 0.1969, 0.9372], ["O", "2i", 0.3921, 0.8729, 0.3888], ["O", "2i", 0.4921, 0.429, 0.2682]]}}, "notes_on_the_results": {"notes": ["Through its 4 O, each Li shares edges with 2 Li and 1 Ge, and corners with 3 Li (Li–O–Li 106 to 152°) and 2 Ge. Through its 4 O, Ge shares edges with 2 Li, and corners with 4 Li. That count leaves out K.", "The relaxed crystal is itself among the listed phases, one built by analogy with a form of Cs₂Li₂GeO₄.", "No moments survive from a start with parallel spins.", "The band gap is indirect, from the zone-boundary point k = (0, 0.5, 0) to Γ. The least direct gap lies at Γ. Here k is in the reciprocal axes of the conventional cell."]}, "run_times": {"relaxation_and_ground_state": ["The learned potential PET-MAD, first guess at the structure, which DFT may not use (18 atoms): 11 s on 4 vCPUs (Intel Xeon).", "r²SCAN single point, 2 runs (18 atoms): 7 s (48 k-points, spin-polarised) and 12 s (196 k-points) on 16 vCPUs (Intel Xeon).", "r²SCAN relaxation (18 atoms, 48 k-points, 5 steps): 11 s on 16 vCPUs (Intel Xeon).", "r²SCAN single point with band energies, 2 runs (18 atoms, 48 k-points): 6 s (bands at 22 k-points) and 14 s (bands at 145 k-points) on 16 vCPUs.", "Together these used 14 vCPU-minutes."]}}